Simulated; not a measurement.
{"formula": "Rb2BO3", "space_group": "P6_3/mmc", "property": "orbital make-up of the electronic states", "method": {"name": "r²SCAN, with Löwdin's projections of the states", "program": "our DFT code", "known_error": "In our tests on 61 crystals, our DFT code and VASP agreed within 0.05 eV on a centre and 1 point on a share nine times in ten, but another choice of orbitals often changes a share by 10 to 60% of itself, and typically moves a centre by 0.1 eV, or by 0.3 for an early metal's d and 0.7 for a metal's p."}, "notes": ["Our DFT code projects the states on free atoms' orbitals, made orthogonal by Löwdin's method, and our own script averages over energy, so counts and shares are approximate.", "A shell's centre is the mean energy of the middle 80% of its filled states, over all its element's atoms, and its marks are the means around their 10% and 90% points. Its count includes its share of the bonds, so a formally empty shell has one too.", "What a shell has below the lowest energy that is counted, as in the 2s bands of N, O and F, is left out, so its count can be short.", "Energies are from the valence-band top, and states are counted down to −12 eV, or −17 for Rb 4p. A shell may have gaps between its marks, so its centre is a mean and needn't be a level. Weight in a distant band can pull a mark far out, and the centre too.", "The shares of the highest filled and the lowest empty state are means over any states that are degenerate with them. Those within 0.3 eV can differ, since a flatter band nearby can outweigh that state.", "The rest of the states lies in shells that aren't named, such as most elements' outer s, or in no orbital, as between the atoms. Most metals' empty p shells aren't projected on, so their neighbours' counts and shares take in part of that weight.", "These states are calculated without spin–orbit coupling, which would split Rb 4p.", "The remaining notes are on the crystal's structure and ground state.", "r²SCAN can choose the wrong magnetic order, or give one to a crystal that really has none."], "caution": "The crystal's structure or ground state is in some doubt; see the notes after the results.", "structure": {"cell": {"a": 6.158, "c": 7.144}, "sites": [["Rb", "2a", 0, 0, 0], ["Rb", "2c", "1/3", "2/3", 0.25], ["B", "2d", "1/3", "2/3", 0.75], ["O", "6h", 0.7941, 0.5882, 0.25]], "relaxed_in": "r²SCAN", "starting_structure": "a calculated one from the Alexandria database"}, "values": {"filled_shells": {"Rb 4p": {"electrons_per_atom": 6.0, "centre_eV": -9.03, "lower_mark_eV": -9.5, "upper_mark_eV": -8.4}, "B 2p": {"electrons_per_atom": 1.0, "centre_eV": -3.13, "lower_mark_eV": -3.7, "upper_mark_eV": -2.8}, "O 2p": {"electrons_per_atom": 4.9, "centre_eV": -1.71, "lower_mark_eV": -4.1, "upper_mark_eV": -0.2}}, "shares_within_0.3_eV_of_the_valence_band_top_percent": {"O 2p": 96, "the rest": 4}, "shares_within_0.3_eV_of_the_conduction_band_bottom_percent": {"O 2p": 97, "the rest": 3}, "shares_of_the_highest_filled_state_percent": {"O 2p": 96, "B 2p": 1, "the rest": 3}, "shares_of_the_lowest_empty_state_percent": {"O 2p": 96, "the rest": 4}}, "ground_state": {"method": "r²SCAN", "program": "our DFT code", "energy_above_hull_meV_per_atom": 54, "magnetic_order": "antiferromagnetic", "kind_of_order_is_decided_in_this_method": false}, "notes_on_the_results": {"notes": ["The highest energy at which Rb 4p holds most of the states is −8.09 eV, and the next band begins 3.30 eV above that.", "The remaining notes are on the crystal's structure and ground state.", "The magnetic order is undecided, since the lowest states are too close to rank with confidence.", "The gap depends on the order: in r²SCAN and on the same k-points, another state, with a net moment of 1.0 μB per formula unit, has a gap that is 0.06 eV narrower.", "Where a spin is spread over several atoms, as here, the gap in r²SCAN was typically about half of HSE06's in our tests."]}, "run_times": {"this_property": ["Our DFT code, r²SCAN single point with density of states (24 atoms, 48 k-points, 432-point k-mesh for the density of states, spin-polarised): 88 s on 16 vCPUs (Intel Xeon)."]}}